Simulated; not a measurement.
{"reaction": "Pt(CO)2 → Pt(CO) + CO", "what": "Loss of CO from dicarbonylplatinum as a neutral molecule, in the gas", "ligands": {"CO": "carbonyl"}, "about": "Each species is calculated as one uncharged molecule in vacuum, in its lowest form found, whatever its form in a real solid, liquid or vapour. Molecules are chosen to fill series, and some have never been made.", "series": ["Loss of CO from M(CO)2 as a neutral molecule, in the gas", "Loss of L from PtL2 as a neutral molecule, in the gas", "Loss of CO from Pt(CO)ₙ as a neutral molecule, in the gas"], "method": {"program": "The DFT code, in Gaussian basis sets, with all electrons and scalar relativity (X2C).", "structures": "Shapes, conformers and spins were searched with the learned potential OrbMol-v2. The lowest few of each spin were then relaxed in PBE0-D3(BJ), which also gave the harmonic vibrations. That used x2c-TZVPPall on C and H, and the energies' basis on other atoms.", "energies": "Single points on those structures, each with a search for lower electronic states, in x2c-TZVPPall (quadruple zeta from K on) with added diffuse functions, and with no counterpoise correction. Open shells are unrestricted, and so is a singlet where that lowers it. Each species has the spin that is lowest in ωB97M-V, which is the main method. ωB97M(2) is a double hybrid. Its second-order term can fail badly for a partly filled d shell, above all in the first row.", "CCSD(T)": "On restricted Hartree–Fock orbitals, in x2c-TZVPPall, plus MP2's change on going to x2c-QZVPPall with added diffuse functions. Hf to Hg instead have cc-pwCVTZ-PP and cc-pwCVQZ-PP, with core potentials. The valence is correlated, with any shells just under it, and the rest is frozen. It isn't extrapolated to a complete basis.", "thermal_terms": "An ideal gas at 1 bar, of rigid rotors with PBE0-D3(BJ)'s unscaled harmonic vibrations. The entropy of modes under about 100 cm⁻¹ is damped by Grimme's formula. Only one conformer counts, so entropies and free energies of floppy molecules are rough. All the methods share these terms, and the spin–orbit shift.", "charges_and_bond_orders": "Intrinsic charges and spin populations come from the DFT code's own form of intrinsic atomic orbitals, and bond orders are Wiberg–Mayer indices in similar orbitals.", "spin_orbit_coupling": "Its shift is that of self-consistent two-component PBE0, in a triple-zeta basis with spin–orbit core potentials on heavy atoms. A light degenerate radical has its first-order lowering instead, and a free F, Cl or Br atom has its hydride's shift plus that lowering (an atom's from the DFT code's built-in PBE atom)."}, "check_against_measurements": "This reaction counts as unchecked, as the check had too few cases like it. On 25 measured binding enthalpies of neutral ligands (mostly CO on transition metals, and amines and ethers on group 13), ωB97M-V is off by a mean of 13 kJ/mol (12%), and misses the marks that were set beforehand.", "check_of_the_search": "Of 139 random reactions that were searched again, with 2.5 times the effort and other random starts, 0 of 263 species and 2 of 32 saddles came out over 4 kJ/mol lower. The largest fall in a barrier was 41 kJ/mol (13%). The reaction enthalpies moved by a mean of 0.1 kJ/mol (0.04%). That leaves out 1 whose repeat hadn't ended.", "products_less_reactants": {"enthalpy_at_298_K_kJ_per_mol": {"ωB97M-V": 190.7, "PBE0-D3(BJ)": 213.6, "r²SCAN-D4": 224.0, "ωB97M(2)": 203.1, "CCSD(T)": 191.0}, "agreement": "The 5 values agree on its sign. They span 33 kJ/mol, or 17% of ωB97M-V's.", "its_parts_kJ_per_mol": {"ωB97M-V electronic energy": 192.7, "spin–orbit shift": 2.3, "PBE0-D3(BJ) zero-point energy": -6.9, "heating to 298 K": 2.6}, "PBE0-D3(BJ)_entropy_at_298_K_J_per_mol_K": 137, "ωB97M-V_Gibbs_energy_at_1_bar_kJ_per_mol": {"298 K": 150, "500 K": 122, "700 K": 94}, "D3(BJ)_dispersion's_part_of_PBE0's_value_kJ_per_mol": 4.1}, "the_broken_bond_in_PBE0-D3(BJ)": {"ligand": "CO", "distances_Å": {"Pt–C": 1.888}, "bond_order": 0.88, "relaxed_force_constant_N_per_m": 293, "ligand's_intrinsic_charge_e": 0.0, "ligand's_Bader_charge_e": -0.05, "electronic_energy_to_part_the_unrelaxed_fragments_kJ_per_mol": 241, "their_relaxation_afterwards_kJ_per_mol": {"the rest": -25, "the ligand": -1}}, "ceilings_on_the_rate": {"method": "A rough ceiling, as no path was searched: the equilibrium constant, times the rate at which the two products would rejoin if every collision of hard spheres 5 Å across did so, and at most kT/h. A barrier to rejoining, a change of spin or the need to line up makes the real rate lower, perhaps by powers of ten. It's the forward rate alone, in the high-pressure limit, so a small molecule at a reactor's pressure can be far slower, and a surface far faster. The rates aren't checked against measurements, and an error of 10 kJ/mol changes one 8-fold at 300 °C. The methods share their entropies, whose error can be tenfold too, and isn't in the spread.", "200 °C": {"log10_of_the_rate_per_s": {"ωB97M-V": -4.0, "PBE0-D3(BJ)": -6.5, "r²SCAN-D4": -7.6, "ωB97M(2)": -5.3, "CCSD(T)": -4.0}, "spread_across_methods_in_powers_of_ten": 3.7, "in_ωB97M-V": {"set_by": "the products' parting", "ΔH_kJ_per_mol": 190, "log10_of_the_prefactor_of_exp(−ΔH/RT)_per_s": 17.0}}, "300 °C": {"log10_of_the_rate_per_s": {"ωB97M-V": -0.3, "PBE0-D3(BJ)": -2.4, "r²SCAN-D4": -3.3, "ωB97M(2)": -1.4, "CCSD(T)": -0.3}, "spread_across_methods_in_powers_of_ten": 3.0, "in_ωB97M-V": {"set_by": "the products' parting", "ΔH_kJ_per_mol": 189, "log10_of_the_prefactor_of_exp(−ΔH/RT)_per_s": 17.0}}, "400 °C": {"log10_of_the_rate_per_s": {"ωB97M-V": 2.3, "PBE0-D3(BJ)": 0.5, "r²SCAN-D4": -0.3, "ωB97M(2)": 1.3, "CCSD(T)": 2.2}, "spread_across_methods_in_powers_of_ten": 2.6, "in_ωB97M-V": {"set_by": "the products' parting", "ΔH_kJ_per_mol": 189, "log10_of_the_prefactor_of_exp(−ΔH/RT)_per_s": 16.9}}}, "species": [{"species": "Pt(CO)2", "name": "dicarbonylplatinum", "formula": "C2O2Pt", "spin": "singlet", "starts_relaxed": {"by the learned potential": 16, "by DFT, until clearly higher": 3}, "in_PBE0-D3(BJ)": {"bonds_to_the_centre": [{"ligand": "CO", "count": 2, "distances_Å": {"Pt–C": 1.888}, "bond_order": 0.88, "relaxed_force_constant_N_per_m": 293, "ligand's_intrinsic_charge_e": 0.0}], "angles_degrees": {"C–Pt–C": [163]}, "centre's_charge_e": {"intrinsic": 0.01, "Bader": 0.11}, "dipole_moment_D": 0.38, "highest_filled_level_eV": -7.29, "orbital_gap_eV": 4.71, "zero_point_energy_kJ_per_mol": 41.8, "entropy_at_298_K_J_per_mol_K": 317, "strongest_harmonic_infrared_bands_[cm⁻¹,km/mol]": [[353, 1], [428, 137], [2138, 1958], [2232, 35]], "atoms_Å": "Pt 0.000 0.000 0.000; C -1.679 0.157 0.849; O -2.712 0.153 1.312; C 1.448 -0.641 -1.028; O 2.254 -1.113 -1.669"}}, {"species": "Pt(CO)", "name": "carbonylplatinum", "formula": "COPt", "spin": "singlet", "spins_tried": ["singlet", "triplet"], "starts_relaxed": {"by the learned potential": 14, "by DFT, until clearly higher": 6}, "in_PBE0-D3(BJ)": {"bonds_to_the_centre": [{"ligand": "CO", "count": 1, "distances_Å": {"Pt–C": 1.755}, "bond_order": 1.47, "relaxed_force_constant_N_per_m": 562, "ligand's_intrinsic_charge_e": 0.06}], "centre's_charge_e": {"intrinsic": -0.06, "Bader": 0.0}, "dipole_moment_D": 2.53, "highest_filled_level_eV": -7.05, "orbital_gap_eV": 4.49, "zero_point_energy_kJ_per_mol": 21.5, "entropy_at_298_K_J_per_mol_K": 256, "strongest_harmonic_infrared_bands_[cm⁻¹,km/mol]": [[421, 6], [610, 8], [2150, 656]], "atoms_Å": "Pt 0.000 0.000 0.000; C -1.034 -1.389 -0.289; O -1.707 -2.294 -0.478"}}, {"species": "CO", "name": "carbon monoxide", "formula": "CO", "smiles": "[C-]#[O+]", "spin": "singlet"}], "run_times": ["search over shapes, conformers and spins, with the learned potential OrbMol-v2, 3 runs (2 to 5 atoms): 9 to 35 s each on 4 vCPUs (AMD EPYC, Intel Xeon).", "PBE0-D3(BJ) relaxations and vibrations, in the DFT code, 3 runs (2 to 5 atoms): 6 to 499 s each on 4 vCPUs (AMD EPYC).", "single points in four functionals, with PBE0's charges and bond orders, in the DFT code, 3 runs (2 to 5 atoms): 9 to 162 s each on 4 vCPUs (AMD EPYC).", "PBE0 single points without and with spin–orbit coupling, in the DFT code, 3 runs (2 to 5 atoms): 3 to 12 s each on 4 vCPUs (AMD EPYC).", "CCSD(T) in a triple-zeta basis, and MP2 in a quadruple-zeta one, in the DFT code, 2 runs (3 to 5 atoms): 12 to 45 s each on 8 vCPUs (AMD EPYC).", "CCSD(T) in a triple-zeta basis, and MP2 in a quadruple-zeta one, in the DFT code (2 atoms): 3 s on 4 vCPUs (AMD EPYC).", "PBE0-D3(BJ) single points of the two unrelaxed fragments, in the DFT code (3 atoms): 18 s on 4 vCPUs (AMD EPYC)."]}